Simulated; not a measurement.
{"formula": "Rb2YBiS4", "space_group": "P2/m", "property": "relaxed structure and formation energy", "method": {"name": "r²SCAN+rVV10", "program": "dft"}, "notes": ["A learned potential took the relaxation's first steps, and DFT finished it. No distortion of lower symmetry was looked for, except any that an order of spins or orbitals brings, so the crystal may be unstable against one.", "The values with spin–orbit coupling rest on a further run, with no atom moved. All the others leave it out. In our tests on four compounds of Pb, formation energies lay 0.12 eV per atom below measured enthalpies on average without the coupling, and 0.03 below with it.", "The hull is built from a list of measured and predicted phases of these elements, in the same method. Most of those were relaxed by a learned potential and then loosely by DFT, which in a few left the potential's cell as it was.", "In our tests the cohesive energies of 22 transition metals missed by 0.4 eV per atom on average, and a compound carries its elements' errors in proportion.", "Without spin–orbit coupling, which lowers free atoms of Tl, Pb, Bi and Po, the cohesive energy is too high.", "A label such as Rb1 counts that element's sites, in the structure's order.", "Our list of phases has no other structure of this formula, so none was compared.", "Without spin–orbit coupling, the gap in r²SCAN+rVV10 of a compound of Pb, Bi or Po can be far wider than the real one, as it is in PbTe and Bi₂Te₃.", "With spin–orbit coupling a gap in r²SCAN+rVV10 is usually too narrow, so it needn't be nearer the real one than the gap without."], "values": {"formation_energy_eV_per_atom": -1.561, "energy_above_hull_meV_per_atom": 0, "cohesive_energy_eV_per_atom": 4.17, "band_gap_eV": 2.39, "gap_is_direct": false, "least_direct_gap_eV": 2.59, "density_g_per_cm3": 4.48, "volume_Å3_per_atom": 27.67, "magnetic_order": "none", "formation_energy_with_spin_orbit_eV_per_atom": -1.515, "band_gap_with_spin_orbit_eV": 1.88, "least_direct_gap_with_spin_orbit_eV": 2.02, "dimensions_of_bonding": 3, "is_polar": false, "nearest_neighbours_Å": {"Y–S": 2.77, "Bi–S": 2.84, "Rb–S": 3.27}, "neighbours": {"Rb1": "6 S at 3.27 Å [RbS₆ octahedron, angles 76 to 104°]", "Rb2": "6 S at 3.33 Å [RbS₆ octahedron, angles 76 to 104°]", "Y": "6 S (2 at 2.77 and 4 at 2.78 Å) [YS₆ octahedron, angles 85 to 95°]", "Bi": "6 S at 2.84 Å [BiS₆ octahedron, angles 85 to 95°]", "S1": "2 Y at 2.78 Å, 1 Bi at 2.84 Å and 3 Rb (1 at 3.27 and 2 at 3.33 Å)", "S2": "1 Y at 2.77 Å, 2 Bi at 2.84 Å and 3 Rb (2 at 3.27 and 1 at 3.33 Å)"}, "lowest_mixture_of_other_formulas": [{"formula": "Rb3YBi2S6", "space_group": "C2/m", "share_of_atoms": 0.75, "formation_energy_eV_per_atom": -1.353, "structure_is_from": "Alexandria"}, {"formula": "RbYS2", "space_group": "R-3m", "share_of_atoms": 0.25, "formation_energy_eV_per_atom": -2.182, "structure_is_from": "the Materials Project"}], "energy_above_that_mixture_meV_per_atom": 0}, "structure": {"cell": {"a": 7.122, "b": 4.084, "c": 7.961, "beta": 107.08}, "sites": [["Rb", "1a", 0, 0, 0], ["Rb", "1e", 0.5, 0.5, 0], ["Y", "1f", 0, 0.5, 0.5], ["Bi", "1g", 0.5, 0, 0.5], ["S", "2m", 0.2252, 0, 0.6958], ["S", "2n", 0.2592, 0.5, 0.3001]], "relaxed_in": "r²SCAN+rVV10", "before_relaxation": {"source": "a calculated one from the Alexandria database", "space_group": "P2/m", "cell": {"a": 7.199, "b": 4.136, "c": 8.046, "beta": 107.14}, "sites": [["Rb", "1a", 0, 0, 0], ["Rb", "1e", 0.5, 0.5, 0], ["Y", "1f", 0, 0.5, 0.5], ["Bi", "1g", 0.5, 0, 0.5], ["S", "2m", 0.2241, 0, 0.6937], ["S", "2n", 0.2594, 0.5, 0.3022]]}}, "notes_on_the_results": {"notes": ["Through its 6 S, Y shares edges with 2 Y and 4 Bi. Through its 6 S, Bi shares edges with 4 Y and 2 Bi. That count leaves out Rb.", "The formation energy is relative to bcc Rb, hcp Y (ferromagnetic in r²SCAN+rVV10, unlike the real metal; the moments lower that metal by about 40 meV per Y atom), rhombohedral Bi and orthorhombic S₈.", "The relaxed crystal is itself among the listed phases, one from Alexandria.", "No moments survive from a start with parallel spins.", "The band gap is indirect, from the zone-boundary point k = (0, 0.5, 0.5) to the zone-boundary point k = (0, 0, 0.5). The least direct gap lies at the zone-boundary point k = (0.5, 0, 0). Here k is in the reciprocal axes of the conventional cell."], "on_the_method": {"known_error": "On compounds with a large volume per atom in our tests, it missed measured formation enthalpies by 0.06 eV per atom and volumes by 1.7% on average. Its competing phases and elements may have used any of our builds. Put on one zero, their energies agreed within 0.13 meV per atom in nine of ten, but about one magnetic run in fifty ended in another state."}}, "run_times": {"relaxation_and_ground_state": ["The learned potential PET-MAD, first guess at the structure, which DFT may not use (8 atoms): 9 s on 4 vCPUs (Intel Xeon).", "r²SCAN+rVV10 single point, 3 runs (8 atoms): from 6 s (32 k-points) to 17 s (48 k-points, spin-polarised) on 4 vCPUs (Intel Xeon), summing to 36 s.", "r²SCAN+rVV10 relaxation (8 atoms, 48 k-points, 5 steps): 12 s on 4 vCPUs (Intel Xeon).", "r²SCAN+rVV10 single point with band energies (8 atoms, 48 k-points, bands at 98 k-points): 4 s on 16 vCPUs (Intel Xeon).", "r²SCAN+rVV10 single point with band energies (8 atoms, 48 k-points, bands at 26 k-points): 13 s on 4 vCPUs (Intel Xeon).", "r²SCAN+rVV10+SOC single point with band energies, 2 runs (8 atoms, 32 k-points): 5 s (with a search for the band edges over many further k-points) and 6 s (bands at 11 k-points) on 16 vCPUs.", "Together these used 8.7 vCPU-minutes."]}}